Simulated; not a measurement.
{"material": "amorphous Hf₆₄Al₂₉Zr₇ oxide", "family": "amorphous high-κ oxides", "design": {"base": "Hf", "second": "Al", "second_percent": 29, "third": "Zr", "third_percent": 7, "fourth": null, "fourth_percent": 0, "nitrogen": 0}, "nominal_atomic_percent": {"Al": 10.16, "Hf": 22.42, "O": 64.97, "Zr": 2.45}, "method": "One cell of this glass, which learned potentials quenched from the melt and DFT then relaxed. One cell's values scatter about the glass's. Springs kept the hot anions from pairing. So fast a quench leaves more disorder than a real glass has, and the composition may really crystallise or unmix. VASP then calculated the cells in r²SCAN+rVV10 at one k-point, without spin. A cell counts as relaxed if no force is over 0.15 eV/Å. A learned potential proposes how the ions follow a strain or a field, and directions in which it slides are pinned. That can leave one cell's modulus a fifth too high. The moduli are Voigt's averages, an upper bound. Neighbours are counted within 1.32 times the cation's usual distance to its three nearest anions, and their means are over the cations. The mean bond length averages each kind of bond's median. The formation energy is from the elements' crystals and molecules, whose runs had their own cutoff and k-meshes, with no correction. The electrons' responses are plain r²SCAN's. The spectrum is of independent electrons on a finer mesh, with the empty bands raised by HSE06's shift. Tauc's line is fitted where α is 30,000 to 200,000 per cm, and no gap is given where it ends well below the cells' lowest transitions. The index is at 633 nm, from ε∞ in a finite field, with that spectrum's dispersion.", "check_against_measurements": {"summary": "Against measurements on dense films and bulk glasses of oxides and oxynitrides, this method's mean error, and its root-mean-square error in a change, were: density 1% low and 5% (45 cases); Young's modulus 18% low and 21% (29 cases); index 1% high and 3% (34 cases); dielectric constant κ 3% low and 37% (76 cases); Tauc gap 13% low and 23% (31 cases, and 1 with no value). Over amorphous materials of all sorts, they were 1% high and 2% for 50 bond lengths, and 1% high and 13% for 53 coordination numbers. No formation energy or thermal conductivity was compared.", "properties": {"density": {"bar": "met", "least_change_taken_as_resolved": "12%"}, "Young's modulus": {"bar": "missed, with an error in a change of 21% (23% among films), against a bar of 11% and 64% for predicting no change", "least_change_taken_as_resolved": "26%"}, "refractive index": {"bar": "missed, with an error in a change of 4.1% among films, against a bar of 3.5% and 19% for predicting no change", "least_change_taken_as_resolved": "7%"}, "dielectric constant κ": {"bar": "missed, with an error in a change of 37% (45% among films), against a bar of 15% and 90% for predicting no change", "least_change_taken_as_resolved": "57%"}, "Tauc gap": {"bar": "missed, with an error in a change of 23%, against a bar of 9% and 39% for predicting no change", "least_change_taken_as_resolved": "26%"}, "mean bond length": {"bar": "missed, with an error in a change of 2.7% among films, against a bar of 2% and 22% for predicting no change", "least_change_taken_as_resolved": "4%"}, "mean coordination number": {"bar": "missed, with an error in a change of 13% (15% among films), against a bar of 10% and 69% for predicting no change", "least_change_taken_as_resolved": "17%"}}}, "atoms_in_the_cell": {"Al": 10, "Hf": 22, "O": 63, "Zr": 2}, "density_g_per_cm3": 7.825, "mean_coordination": 5.912, "mean_bond_length_angstrom": 2.042, "formation_energy_ev_per_atom": -3.589, "static_dielectric_constant": 17.982, "refractive_index": 2.009, "tauc_gap_ev": 5.507, "electronic_dielectric_constant": 3.932, "hse06_gap_between_levels_at_gamma_ev": 5.254, "failures": ["It gave no elastic constants. They came out unstable, which this method's noise can cause."], "structure_from_the_learned_potential": {"cubic_cell_side_angstrom": 10.483, "positions_angstrom": {"Al": [[7.125, 4.531, 8.531], [0.743, 1.443, 10.365], [5.134, 9.89, 8.195], [8.809, 5.775, 5.913], [10.271, 9.531, 0.023], [4.297, 3.259, 8.002], [2.914, 3.524, 0.117], [5.61, 4.328, 0.964], [7.468, 8.215, 4.704], [0.058, 6.719, 9.745]], "Hf": [[4.247, 8.429, 5.183], [9.997, 3.761, 8.638], [5.329, 6.747, 9.53], [0.203, 8.643, 5.529], [2.218, 9.069, 2.894], [6.053, 0.349, 3.501], [6.675, 1.886, 6.267], [4.184, 0.801, 0.586], [3.129, 0.838, 5.89], [2.206, 8.97, 8.523], [0.249, 4.189, 1.759], [7.917, 3.807, 3.795], [4.454, 3.076, 3.886], [5.436, 5.498, 5.778], [7.709, 1.443, 9.157], [9.565, 0.653, 3.44], [5.542, 7.292, 2.376], [2.503, 5.751, 7.593], [10.383, 0.908, 7.295], [7.378, 9.437, 0.918], [0.687, 3.36, 5.173], [8.082, 8.502, 8.013]], "O": [[5.57, 9.389, 2.14], [0.994, 4.625, 3.597], [9.735, 2.662, 2.902], [3.787, 6.745, 6.176], [9.013, 7.253, 9.066], [2.074, 8.069, 4.928], [7.796, 0.259, 2.392], [1.294, 7.655, 7.335], [3.85, 1.645, 7.549], [10.359, 1.434, 5.256], [6.0, 3.55, 5.192], [9.351, 4.106, 5.301], [2.638, 2.453, 4.72], [7.552, 7.648, 2.948], [10.25, 5.941, 0.808], [1.1, 7.323, 2.685], [6.088, 8.407, 8.492], [6.032, 5.808, 7.742], [6.323, 0.594, 10.483], [8.462, 1.845, 7.181], [4.642, 3.002, 0.315], [0.409, 3.248, 10.465], [0.916, 10.463, 9.193], [0.01, 0.443, 1.17], [8.892, 5.095, 2.612], [4.014, 5.022, 4.054], [0.701, 9.952, 3.826], [6.395, 7.736, 0.482], [0.954, 8.206, 10.046], [6.4, 5.061, 10.05], [8.627, 4.957, 7.592], [8.143, 3.378, 9.556], [5.046, 1.351, 5.104], [1.549, 5.154, 5.913], [3.992, 9.507, 6.897], [3.941, 9.974, 9.458], [2.889, 10.051, 1.393], [0.729, 5.41, 8.751], [9.266, 8.57, 1.193], [6.196, 3.858, 2.565], [0.726, 2.871, 7.268], [8.531, 9.947, 9.67], [6.525, 0.365, 7.701], [7.385, 5.445, 4.911], [4.762, 5.916, 1.134], [7.976, 7.477, 6.295], [6.133, 3.059, 7.982], [2.263, 4.241, 1.527], [1.554, 10.281, 6.682], [3.962, 4.362, 6.707], [9.969, 6.834, 4.849], [8.933, 9.306, 4.461], [2.492, 1.799, 10.469], [3.439, 7.175, 8.919], [6.209, 9.497, 4.999], [3.703, 7.613, 3.18], [9.548, 9.557, 7.073], [9.789, 1.634, 9.154], [3.217, 4.272, 9.027], [4.713, 1.551, 2.526], [5.752, 7.187, 4.554], [3.516, 10.084, 4.23], [7.617, 1.677, 4.419]], "Zr": [[9.547, 7.023, 2.545], [2.231, 6.105, 4.157]]}}, "structure_relaxed_by_dft": {"cubic_cell_side_angstrom": 10.456, "positions_angstrom": {"Al": [[7.13, 4.557, 8.503], [0.78, 1.406, 10.31], [5.133, 9.851, 8.166], [8.784, 5.763, 5.878], [10.26, 9.492, 0.027], [4.288, 3.263, 8.107], [2.799, 3.42, 0.131], [5.524, 4.319, 0.895], [7.44, 8.2, 4.694], [0.071, 6.698, 9.774]], "Hf": [[4.243, 8.426, 5.167], [9.994, 3.781, 8.628], [5.295, 6.742, 9.496], [0.199, 8.64, 5.537], [2.211, 9.079, 2.886], [6.015, 0.356, 3.496], [6.605, 1.91, 6.255], [4.209, 0.777, 0.539], [3.125, 0.864, 5.877], [2.199, 8.955, 8.466], [0.301, 4.081, 1.813], [7.831, 3.805, 3.768], [4.329, 3.089, 3.77], [5.391, 5.468, 5.754], [7.693, 1.454, 9.147], [9.528, 0.639, 3.456], [5.52, 7.233, 2.372], [2.49, 5.724, 7.59], [10.336, 0.929, 7.28], [7.386, 9.374, 0.943], [0.665, 3.371, 5.146], [8.086, 8.465, 8.014]], "O": [[5.583, 9.324, 2.175], [0.955, 4.701, 3.586], [9.74, 2.641, 2.905], [3.724, 6.717, 6.105], [8.981, 7.212, 9.109], [2.073, 8.115, 4.918], [7.776, 0.254, 2.393], [1.241, 7.663, 7.287], [3.875, 1.668, 7.527], [10.302, 1.443, 5.253], [5.92, 3.551, 5.122], [9.29, 4.096, 5.239], [2.583, 2.46, 4.713], [7.551, 7.609, 2.934], [10.364, 5.857, 0.85], [1.123, 7.33, 2.685], [6.094, 8.39, 8.463], [6.032, 5.827, 7.707], [6.319, 0.556, 10.453], [8.415, 1.831, 7.185], [4.63, 2.968, 0.163], [0.648, 3.276, 10.407], [0.877, 10.415, 9.136], [0.036, 0.439, 1.165], [8.858, 5.029, 2.552], [3.987, 5.044, 4.061], [0.695, 9.946, 3.832], [6.358, 7.705, 0.485], [0.98, 8.179, 10.025], [6.378, 5.069, 10.014], [8.626, 4.947, 7.546], [8.151, 3.41, 9.547], [4.997, 1.38, 5.054], [1.515, 5.134, 5.915], [3.972, 9.496, 6.877], [3.937, 9.899, 9.42], [2.914, 10.03, 1.383], [0.721, 5.433, 8.728], [9.275, 8.513, 1.198], [6.111, 3.909, 2.508], [0.707, 2.889, 7.234], [8.529, 9.921, 9.656], [6.486, 0.4, 7.7], [7.343, 5.436, 4.889], [4.67, 5.911, 1.072], [7.994, 7.459, 6.276], [6.138, 3.09, 7.965], [2.406, 3.787, 1.788], [1.539, 10.278, 6.652], [3.955, 4.366, 6.785], [9.959, 6.814, 4.812], [8.894, 9.3, 4.471], [2.529, 1.692, 10.309], [3.418, 7.168, 8.835], [6.196, 9.498, 5.022], [3.7, 7.616, 3.184], [9.504, 9.554, 7.066], [9.789, 1.69, 9.164], [3.141, 4.293, 9.073], [4.733, 1.555, 2.458], [5.751, 7.185, 4.552], [3.526, 10.083, 4.205], [7.575, 1.699, 4.406]], "Zr": [[9.558, 6.945, 2.561], [2.222, 6.15, 4.206]]}}, "run_times": ["melt and quench on the learned potential PET-MAD-S 1.6 (with VASP's single points, to correct its pressure), 6 runs (97 to 100 atoms): 6,585 to 10,537 s each on 4 vCPUs (AMD EPYC).", "r²SCAN+rVV10 relaxation in VASP, 6 runs (97 to 100 atoms): 393 to 998 s each on 16 vCPUs (AMD EPYC, Intel Xeon).", "r²SCAN response to a field in VASP, 4 runs (97 to 100 atoms): 861 to 1,939 s each on 16 vCPUs (AMD EPYC, Intel Xeon).", "r²SCAN+rVV10 force constants in VASP, 4 runs (97 to 100 atoms): 506 to 724 s each on 16 vCPUs (AMD EPYC, Intel Xeon).", "r²SCAN+rVV10 elastic constants in VASP, 5 runs (97 to 100 atoms): 1,069 to 1,395 s each on 16 vCPUs (AMD EPYC, Intel Xeon).", "HSE06 levels in VASP, 4 runs (97 to 100 atoms): 140 to 329 s each on 16 vCPUs (AMD EPYC, Intel Xeon).", "r²SCAN optical spectrum in VASP, 4 runs (97 to 100 atoms): 426 to 978 s each on 16 vCPUs (AMD EPYC, Intel Xeon).", "r²SCAN+rVV10 elastic constants in VASP, with no result: 1,427 s on 16 vCPUs (AMD EPYC)."]}